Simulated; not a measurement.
{"step": "MoBr4* + B* → MoBr3* + BBr*", "face": "Mo(110)", "about": "Part of a network of reactions for the thermal atomic layer deposition of Mo on itself. The slab was cut from the crystal at rev-vdW-DF2's lattice (a = 3.149 Å), and is 6.7 Å thick, with its lowest 50% of atoms held. In rev-vdW-DF2's tests of this slab with Cl, CO and an adatom, a finer k-mesh than the energies' moved an energy of adsorption by up to 0.03 eV (1.5%), a wider cell (where the site was the same) by 0.02 eV (0.8%), and more held layers by 0.02 eV (0.9%), where the percentages are of those energies' mean size. ", "method": "Plane-wave PAW DFT in our DFT code. rev-vdW-DF2 made the structures and vibrations, from starts that learned potentials proposed, and r²SCAN+rVV10, optB88-vdW and RPBE are single points on those structures. optB88-vdW is close kin to rev-vdW-DF2, so their agreement shows little, and RPBE has no dispersion, so it binds large fragments too weakly. A star marks what is adsorbed. Each fragment is alone in its cell on a clean face, where a film that grows is crowded and rough. Energies are electronic, with no zero-point energy unless they say so. The slab is Mo64, with its lowest 32 atoms held, in a cell of 1.12 nm² by 22.5 Å, with a dipole correction. Its k-mesh is 2×2 shifted for structures and 3×3 for energies, which are extrapolated from a Gaussian smearing of 0.2 eV. Each energy had a search for lower electronic states. rev-vdW-DF2's also tested for a magnet, and the other methods have spin only where it found one. Wavenumbers are with the slab held still, so by the reduced mass the stretch of a bond to one of its atoms is too low, by up to about half where that atom is much the lighter. Reactants and products are each at their lowest found, and apart, from runs that aren't among those timed here. For a metal complex that any cycle doses, a whole silane, H2, O2, O3 and N2O, that is only among the forms in which it lands from the gas. Atoms count as bonded within 1.22 times the sum of their covalent radii plus 0.1 Å, and hollows of different stacking aren't told apart.", "search": "The learned potential PET-MAD began 36 scans and 80 guesses with the bonds half made, and refined the lowest, which it also tried at 24 other places. Another learned potential climbed from 32 copies of the lowest tops. DFT tried 2 of the lowest paths, and a lower one may exist. Moves between sites and conformers are taken to be faster than the step. One calculator jumped between all these structures, which is the likely cause of any warning on its trajectory's energy.", "known_errors": ["Against 15 barriers of small molecules on Ru, Rh, Ir and NiAl, derived from measurements (three are those of functionals that match molecular beams, one of them RPBE), the mean absolute error was 0.41 eV (46% of the mean size) in rev-vdW-DF2, 0.50 (55%) in r²SCAN+rVV10, 0.35 (39%) in optB88-vdW and 0.16 (18%) in RPBE. On average rev-vdW-DF2 put the 7 from the gas 0.56 eV (77%) too low, the 5 splittings on the surface 0.29 eV (31%) too low and the 3 recombinations 0.28 eV (22%) too high. In rev-vdW-DF2, 29 differences between them of over 0.2 eV (0.87 on average) were 58% off, and 86% had the right sign. So rev-vdW-DF2 missed our pass mark (0.2 eV and 25%, with differences under 50% off and 85% right in sign). RPBE met it. Trends between faces are barely tested. No measured case had a halogen, a precursor or a large ligand, or was on Mo or a silicide.", "In all 26 whole reactions that were checked against tabulated enthalpies (of metal halides, carbonyls and RuO₄), all four methods put the way from the gaseous precursor to the film too far uphill, by a mean 1.6 to 1.9 eV a molecule (47% to 57% of the mean size). Their spread doesn't show this error, and how it's shared among the steps is unknown.", "A random 162 steps were searched again on PET-MAD alone, about three times as hard and from another seed. In rev-vdW-DF2 its top was over 0.1 eV lower (about 14% of a typical barrier) in 24, and that much higher in 11. Only 10 of the lower ones were converged saddles that lead to the products, and those were at most 0.5 eV lower.", "As a test of the program alone, VASP made r²SCAN+rVV10 single points on the same structures for 1099 steps of smaller fragments without spin. Its barriers differed from our DFT code's by a mean 0.004 eV (0.6% of their mean size), and by at most 0.03."], "outcome": "On the lowest proposed path DFT couldn't converge this step's saddle, so the barrier is only an estimate, which may be too high or too low. The top is no stationary point: DFT relaxed it with its reacting coordinates held where PET-MAD's path was highest, and with springs on any other bond within the adsorbate that was about to part. ", "in_rev-vdW-DF2": {"apart": {"MoBr4*": "Mo to 3 Mo; Br to 3 Mo (×3); Br to 2 Mo", "B*": "B to 4 Mo", "BBr*": "B to 4 Mo; Br to 1 Mo"}, "at_the_top": {"bonds_to_the_slab_Å": {"Mo1–Mo(s)": [2.38, 2.55, 2.73], "Br2–Mo(s)": [2.67, 2.94], "Br3–Mo(s)": [2.73, 2.77], "Br4–Mo(s)": [2.71, 2.83, 3.13], "Br5–Mo(s)": [2.7, 2.71, 2.81], "B6–Mo(s)": [2.1, 2.14, 2.44, 2.48]}, "own_bonds_Å": {"Mo1–Br2": 3.15, "Mo1–Br3": 2.61, "Mo1–Br4": 2.71, "Mo1–Br5": 3.04, "Br2–B6": 2.38}, "bader_charge_e": -2.08, "bader_charges_e": {"Mo1": 0.41, "Br2": -0.42, "Br3": -0.52, "Br4": -0.52, "Br5": -0.5, "B6": -0.54}, "work_function_eV": {"clean": 4.84, "with_it": 4.39}, "d_band_centre_of_the_bonded_atoms_when_clean_eV": -0.21, "largest_move_of_a_slab_atom_Å": 0.23, "wavenumbers_cm-1": "106i 30 36 66 72 80 92 107 111 120 130 133 140 185 212 238 466 515", "structure_Å": "Mo1 0.00 0.00 1.94; Br2 0.03 -3.11 2.45; Br3 2.57 0.04 2.39; Br4 -2.68 -0.03 2.37; Br5 -0.60 2.97 2.24; B6 -0.25 -5.19 1.33; Mo(s) -0.17 -1.42 0.04; Mo(s) -1.07 1.29 0.03; Mo(s) 1.63 1.18 0.09; Mo(s) 0.88 -3.90 0.05; Mo(s) 2.66 -1.40 0.03; Mo(s) -2.89 -1.41 0.05; Mo(s) -3.80 1.18 0.07; Mo(s) 1.57 -6.41 0.16; Mo(s) 0.78 3.75 0.04; Mo(s) -1.11 -6.60 0.03; Mo(s) -1.94 -4.00 0.03"}}, "notes": ["MoBr3* has no energy, as it relaxed to MoBr* + 2 Br*.", "Past the top further bonds part, to give MoBr2* + BBr* + Br*, so the path doesn't end at the equation's products, and any backward rate follows only from detailed balance."], "run_times": ["a search for a fragment's poses with the learned potential PET-MAD (69 atoms): 486 s on 16 vCPUs (AMD EPYC).", "a search for a step's saddles with the learned potential PET-MAD (70 atoms): 1,982 s on 16 vCPUs (AMD EPYC).", "rev-vdW-DF2 search for a saddle and its ends in our DFT code, with the learned potential PET-MAD choosing the steps, 2 runs (70 atoms): 566 to 3,834 s each on 16 vCPUs (AMD EPYC).", "rev-vdW-DF2 relaxation of a slab in our DFT code (64 atoms): 29 s on 16 vCPUs (AMD EPYC).", "rev-vdW-DF2 single point on a slab in our DFT code, with a search for lower electronic states, 3 runs (64 to 70 atoms): 19 to 308 s each on 16 vCPUs (AMD EPYC).", "r²SCAN+rVV10 single point on a slab in our DFT code, with a search for lower electronic states, 2 runs (64 to 70 atoms): 123 to 242 s each on 16 vCPUs (AMD EPYC).", "optB88-vdW single point on a slab in our DFT code, with a search for lower electronic states, 2 runs (64 to 70 atoms): 37 to 91 s each on 16 vCPUs (AMD EPYC, Intel Xeon).", "RPBE single point on a slab in our DFT code, with a search for lower electronic states, 2 runs (64 to 70 atoms): 32 to 51 s each on 16 vCPUs (AMD EPYC).", "searches for saddles and their ends with a learned potential, and not DFT (70 atoms): 6 s on one shared H100.", "rev-vdW-DF2 force constants of an adsorbate by finite differences in our DFT code (70 atoms): 475 s on 16 vCPUs (AMD EPYC)."]}